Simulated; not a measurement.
{"material": "amorphous Hf₀.₈P₀.₂O₁.₈N₀.₂ on monolayer MoS₂", "family": "amorphous insulators on monolayer channels", "design": {"channel": "MoS2", "host": "Hf", "guest": "P", "share": 0.2, "nitrogen": 0.1}, "what": "one periodic stack of amorphous Hf₀.₈P₀.₂O₁.₈N₀.₂ and monolayer MoS₂, with two interfaces", "formula": "Hf30Mo12H8N8O72P8S24", "method": "A stack is periodic, with one perfect trigonal prismatic sheet of 12 formula units between the two faces of a film of the insulator. The film was melted and quenched alone by the learned potential PET-MAD, with every mass set to 25 u, and four hydrogens on each face, which extra anions balance (two H₂O in an oxide). Restraints kept it within 21 Å, the anions apart, and each hydrogen on an anion near its face. That potential, with D3's dispersion, laid the sheet on the film and set the stack's height. Then r²SCAN+rVV10 relaxed its atoms for up to about eight steps at Γ, and r²SCAN at one other k-point lined up the sheet and the film's middle by the potentials at their atoms. The insulator's edges are medians over 6 cells of the glass alone, which PET-MAD quenched and r²SCAN relaxed. They are from PBE0 with 1/ε∞ of exact exchange, in one snapshot of PET-MAD's zero-point and 300 K vibrations. The sheet is cut from the 2H crystal, as r²SCAN+rVV10 relaxes that. Its edges are the free sheet's in HSE06, each moved as spin–orbit coupling moves r²SCAN's. The code is our DFT code, but for the crystal, the spin–orbit shifts and the glass's ε∞, which are VASP's.", "check_against_measurements": {"summary": "This method failed its check, against 20 barriers for holes by photoemission on MoS₂ and WS₂ of one or more layers. A change of insulator was 1.31 eV off (root mean square), where 0.5 was allowed and predicting no change gives 1.28. The values were 1.0 eV off, and the worst, one each of TiO₂ and ZnO, 2.5 eV. Three changes of channel on silica were 0.95 eV off, against 0.57. Six conduction edges by internal photoemission were from 0.4 eV too low to 1.4 eV too high. These figures are from before hydrogen was tethered to the anions in the melt. The channel's gap, which the barrier for electrons subtracts, is unchecked, as are the density, the permittivity and the bonds.", "properties": {}}, "caveats": ["The barriers rest on the dipoles of the film's faces, which the potential and the assumed amount of hydrogen set, and the standard errors leave that out. The potential feels no long-range field, and nothing keeps a film unpolarised. So a stack's barriers are for the film's middle, between faces whose own can differ by 2 eV. An insulator that is grown on a sheet may meet it quite differently, and its screening of the sheet's gap isn't included.", "A stack has a gap if r²SCAN gives it over 0.3 eV at its one k-point. The others are averaged in, and the mean is unsound if they are the majority.", "By our own rule, a cell is partly crystallised if its cations' strongest Bragg peak is over half a perfect crystal's. Glassy ones have 0.15 to 0.4 of it, and some lie between.", "The hybrid's gaps of these glasses can miss those of real films by about 2 eV either way. Silica's is 9.9 eV against a measured 8.9 (Afanas'ev and Stesmans, 2000).", "The quick quench leaves defects in some films, such as molecules of water, or silicon with under four anions."], "against_photoemission": "This very pair wasn't compared. In the check's HfO₂ on multilayer MoS₂, the barrier for holes is 0.19 eV above the median of 2 series of measurements (whose values span 0.2 eV). Nitrogen moves the valence edge, and this design may miss by another amount.", "this_stack": {"electron_barrier_ev": 2.516, "hole_barrier_ev": 1.346, "r2scan_gap_at_one_k_point_ev": 0.047}, "mean_of_all_stacks": {"electron_barrier_ev": 2.247, "hole_barrier_ev": 1.617, "percent_with_a_gap": 81.25}, "partly_crystallised": false, "strongest_bragg_peak_of_the_cations": 0.351, "closest_pair_across_without_hydrogen": {"atoms": "S–O", "angstrom": 3.03}, "hydrogens_on_no_anion": 0, "oxygens_with_two_or_more_hydrogens": 1, "quench_ps": 13.8, "structure_from_learned_potential": {"lattice_angstrom": [[11.0, 0.0, 0.0], [-5.5, 9.526, 0.0], [0.0, 0.0, 25.293]], "sites_fractional": [["Mo", 0.1486, 0.6525, 0.0634], ["S", 0.8142, 0.3181, 0.002], ["S", 0.8142, 0.3193, 0.1249], ["Mo", 0.3154, 0.9862, 0.0639], ["S", 0.9821, 0.6525, 0.0017], ["S", 0.9812, 0.6524, 0.1245], ["Mo", 0.1479, 0.1528, 0.0634], ["S", 0.8149, 0.8199, 0.0018], ["S", 0.8143, 0.8204, 0.1241], ["Mo", 0.315, 0.4859, 0.0634], ["S", 0.9815, 0.1524, 0.0021], ["S", 0.9804, 0.152, 0.125], ["Mo", 0.4824, 0.8195, 0.0634], ["S", 0.1479, 0.4852, 0.0025], ["S", 0.1484, 0.4859, 0.125], ["Mo", 0.48, 0.3178, 0.0637], ["S", 0.1493, 0.9861, 0.0022], ["S", 0.1477, 0.9863, 0.1249], ["Mo", 0.6476, 0.6526, 0.063], ["S", 0.3149, 0.3195, 0.0018], ["S", 0.3133, 0.3196, 0.1247], ["Mo", 0.814, 0.9863, 0.0631], ["S", 0.481, 0.6523, 0.0017], ["S", 0.4819, 0.6526, 0.1248], ["Mo", 0.6477, 0.1517, 0.0635], ["S", 0.3155, 0.8203, 0.0023], ["S", 0.3155, 0.8194, 0.1251], ["Mo", 0.8149, 0.4852, 0.0629], ["S", 0.4811, 0.1517, 0.0023], ["S", 0.4818, 0.1527, 0.1254], ["Mo", 0.9814, 0.8193, 0.0632], ["S", 0.6463, 0.4837, 0.0023], ["S", 0.6487, 0.4859, 0.124], ["Mo", 0.981, 0.3184, 0.0637], ["S", 0.6478, 0.9862, 0.0016], ["S", 0.6489, 0.9864, 0.125], ["O", 0.6311, 0.446, 0.653], ["Hf", 0.787, 0.1945, 0.6747], ["Hf", 0.1806, 0.3818, 0.5193], ["O", 0.512, 0.2963, 0.7461], ["O", 0.9754, 0.9865, 0.5919], ["O", 0.227, 0.2694, 0.5825], ["O", 0.6852, 0.1895, 0.6064], ["O", 0.2633, 0.6479, 0.6758], ["O", 0.5058, 0.7602, 0.5191], ["O", 0.9402, 0.257, 0.6129], ["Hf", 0.274, 0.8012, 0.73], ["O", 0.5064, 0.547, 0.588], ["Hf", 0.0388, 0.2217, 0.4109], ["O", 0.3894, 0.0183, 0.375], ["O", 0.3182, 0.0646, 0.4755], ["Hf", 0.095, 0.4811, 0.8512], ["Hf", 0.3899, 0.9124, 0.4396], ["O", 0.5889, 0.2176, 0.3271], ["O", 0.1951, 0.6469, 0.8955], ["Hf", 0.466, 0.6612, 0.8116], ["Hf", 0.4784, 0.0384, 0.6257], ["Hf", 0.3151, 0.1574, 0.7217], ["O", 0.5333, 0.6993, 0.3811], ["N", 0.3967, 0.4865, 0.4811], ["P", 0.4477, 0.1688, 0.3544], ["O", 0.3224, 0.4512, 0.3554], ["O", 0.2795, 0.4847, 0.8276], ["Hf", 0.5942, 0.6292, 0.5132], ["O", 0.4228, 0.5773, 0.7338], ["Hf", 0.5485, 0.6459, 0.3055], ["Hf", 0.8853, 0.9518, 0.5103], ["Hf", 0.2279, 0.4014, 0.7458], ["N", 0.9138, 0.2676, 0.2781], ["O", 0.0477, 0.6673, 0.6118], ["O", 0.8998, 0.0206, 0.431], ["O", 0.5442, 0.4601, 0.311], ["P", 0.7572, 0.9289, 0.2912], ["O", 0.4764, 0.2696, 0.4015], ["N", 0.51, 0.299, 0.5392], ["Hf", 0.0994, 0.8765, 0.6284], ["O", 0.73, 0.7858, 0.465], ["O", 0.8814, 0.2592, 0.4004], ["O", 0.6587, 0.8522, 0.7871], ["Hf", 0.6986, 0.8935, 0.4029], ["O", 0.6259, 0.8277, 0.2578], ["Hf", 0.4355, 0.3428, 0.6078], ["O", 0.7786, 0.2723, 0.7476], ["Hf", 0.4312, 0.6382, 0.6439], ["Hf", 0.3968, 0.2927, 0.4681], ["O", 0.0708, 0.4371, 0.7714], ["O", 0.5874, 0.9645, 0.438], ["O", 0.0286, 0.432, 0.5443], ["O", 0.4141, 0.17, 0.6461], ["O", 0.807, 0.0069, 0.8652], ["O", 0.2151, 0.8185, 0.4915], ["O", 0.6217, 0.2967, 0.8388], ["Hf", 0.5725, 0.504, 0.7234], ["Hf", 0.579, 0.1652, 0.7781], ["O", 0.2702, 0.5346, 0.5865], ["O", 0.6309, 0.6888, 0.6768], ["Hf", 0.8364, 0.2269, 0.5425], ["Hf", 0.8304, 0.564, 0.6314], ["O", 0.9852, 0.1876, 0.5125], ["P", 0.59, 0.4287, 0.2516], ["N", 0.5548, 0.8446, 0.6171], ["P", 0.66, 0.93, 0.8373], ["O", 0.6136, 0.0377, 0.8268], ["O", 0.7637, 0.6094, 0.8985], ["Hf", 0.9298, 0.4972, 0.75], ["Hf", 0.775, 0.2152, 0.3353], ["P", 0.5709, 0.892, 0.5545], ["O", 0.2252, 0.9759, 0.5664], ["N", 0.0846, 0.2043, 0.3338], ["O", 0.1405, 0.4266, 0.4447], ["O", 0.7584, 0.7658, 0.5623], ["O", 0.1354, 0.0482, 0.675], ["O", 0.0732, 0.6987, 0.7363], ["O", 0.7778, 0.4919, 0.5588], ["O", 0.58, 0.0632, 0.6956], ["O", 0.3551, 0.7499, 0.7875], ["O", 0.2096, 0.2225, 0.7654], ["P", 0.197, 0.942, 0.5068], ["P", 0.0006, 0.1876, 0.2775], ["O", 0.4367, 0.3458, 0.2296], ["O", 0.7278, 0.2989, 0.4972], ["O", 0.2821, 0.899, 0.6584], ["O", 0.9194, 0.787, 0.2319], ["O", 0.4792, 0.9634, 0.5482], ["O", 0.3682, 0.3696, 0.6835], ["Hf", 0.0927, 0.5011, 0.6209], ["O", 0.3385, 0.172, 0.3184], ["O", 0.8525, 0.048, 0.6739], ["O", 0.051, 0.9174, 0.4949], ["N", 0.9007, 0.0203, 0.26], ["O", 0.5554, 0.8082, 0.8737], ["Hf", 0.0637, 0.1671, 0.6363], ["O", 0.3575, 0.0177, 0.7587], ["O", 0.9912, 0.2983, 0.8867], ["O", 0.7696, 0.5401, 0.7513], ["Hf", 0.3352, 0.5642, 0.4163], ["O", 0.1145, 0.3536, 0.6783], ["O", 0.1969, 0.2266, 0.4619], ["O", 0.7612, 0.8125, 0.3291], ["O", 0.6452, 0.6014, 0.235], ["Hf", 0.7674, 0.8564, 0.6332], ["O", 0.1331, 0.2532, 0.2391], ["O", 0.5764, 0.55, 0.8052], ["O", 0.8927, 0.7626, 0.6537], ["O", 0.8975, 0.439, 0.6675], ["N", 0.7135, 0.0104, 0.3334], ["O", 0.3104, 0.729, 0.4102], ["O", 0.9209, 0.5087, 0.83], ["N", 0.7344, 0.0009, 0.5435], ["O", 0.6552, 0.4866, 0.4765], ["Hf", 0.2934, 0.3237, 0.2933], ["Hf", 0.7221, 0.4994, 0.8341], ["P", 0.6687, 0.3896, 0.518], ["O", 0.3681, 0.5459, 0.2604], ["H", 0.9609, 0.7701, 0.2624], ["H", 0.7481, 0.6658, 0.2303], ["H", 0.9292, 0.8807, 0.2389], ["H", 0.2935, 0.5673, 0.2602], ["H", 0.2739, 0.7375, 0.8877], ["H", 0.7691, 0.6946, 0.9102], ["H", 0.0111, 0.2699, 0.9201], ["H", 0.8572, 0.1098, 0.8663]]}, "structure_after_r2scan": {"lattice_angstrom": [[11.0, 0.0, 0.0], [-5.5, 9.526, 0.0], [0.0, 0.0, 25.293]], "sites_fractional": [["Mo", 0.1279, 0.629, 0.0662], ["S", 0.7943, 0.2948, 0.0043], ["S", 0.7945, 0.2958, 0.1279], ["Mo", 0.2949, 0.9624, 0.0666], ["S", 0.962, 0.6292, 0.0042], ["S", 0.9609, 0.6285, 0.1277], ["Mo", 0.128, 0.1291, 0.066], ["S", 0.7944, 0.7956, 0.0045], ["S", 0.7943, 0.7959, 0.1274], ["Mo", 0.2946, 0.4619, 0.0662], ["S", 0.9613, 0.1291, 0.0044], ["S", 0.9608, 0.1286, 0.1274], ["Mo", 0.4617, 0.7955, 0.0664], ["S", 0.1278, 0.4622, 0.0049], ["S", 0.1279, 0.4621, 0.128], ["Mo", 0.4609, 0.2948, 0.0662], ["S", 0.1285, 0.9621, 0.0046], ["S", 0.1274, 0.9624, 0.1279], ["Mo", 0.6278, 0.6283, 0.0659], ["S", 0.2946, 0.2955, 0.0042], ["S", 0.2944, 0.2951, 0.1273], ["Mo", 0.7941, 0.9623, 0.0659], ["S", 0.4611, 0.6287, 0.0044], ["S", 0.4617, 0.6283, 0.128], ["Mo", 0.6278, 0.1286, 0.0663], ["S", 0.2953, 0.7963, 0.0052], ["S", 0.2947, 0.7952, 0.1281], ["Mo", 0.795, 0.4621, 0.0656], ["S", 0.4611, 0.1282, 0.0046], ["S", 0.4615, 0.1291, 0.1283], ["Mo", 0.9613, 0.7953, 0.0661], ["S", 0.6269, 0.4607, 0.0045], ["S", 0.6286, 0.4613, 0.1268], ["Mo", 0.961, 0.2954, 0.0663], ["S", 0.6274, 0.9621, 0.0044], ["S", 0.6283, 0.9624, 0.128], ["O", 0.6356, 0.4593, 0.6518], ["Hf", 0.7902, 0.2061, 0.673], ["Hf", 0.1851, 0.3929, 0.5206], ["O", 0.5173, 0.3075, 0.7438], ["O", 0.9802, 0.9999, 0.5905], ["O", 0.2304, 0.2813, 0.5824], ["O", 0.6895, 0.2019, 0.6041], ["O", 0.2677, 0.659, 0.6754], ["O", 0.5128, 0.7736, 0.5166], ["O", 0.9442, 0.2668, 0.6114], ["Hf", 0.2772, 0.8124, 0.7292], ["O", 0.511, 0.5602, 0.5868], ["Hf", 0.0556, 0.2336, 0.4108], ["O", 0.3993, 0.0155, 0.3798], ["O", 0.3243, 0.0725, 0.4752], ["Hf", 0.0935, 0.485, 0.8501], ["Hf", 0.407, 0.9179, 0.4473], ["O", 0.595, 0.2117, 0.3287], ["O", 0.1914, 0.6441, 0.8972], ["Hf", 0.466, 0.669, 0.8118], ["Hf", 0.4822, 0.0518, 0.6228], ["Hf", 0.3203, 0.169, 0.7207], ["O", 0.5381, 0.6947, 0.3761], ["N", 0.401, 0.4952, 0.481], ["P", 0.4559, 0.1638, 0.3582], ["O", 0.2994, 0.4065, 0.366], ["O", 0.2795, 0.4926, 0.8266], ["Hf", 0.6004, 0.6404, 0.5128], ["O", 0.4281, 0.5897, 0.7341], ["Hf", 0.5681, 0.6534, 0.3025], ["Hf", 0.892, 0.9651, 0.5093], ["Hf", 0.2325, 0.4138, 0.7449], ["N", 0.9339, 0.2705, 0.2749], ["O", 0.0516, 0.6785, 0.6115], ["O", 0.9079, 0.032, 0.4283], ["O", 0.5474, 0.4593, 0.3139], ["P", 0.7631, 0.9321, 0.2866], ["O", 0.4885, 0.2698, 0.4034], ["N", 0.5146, 0.3091, 0.5387], ["Hf", 0.1047, 0.8883, 0.6278], ["O", 0.7364, 0.7953, 0.4632], ["O", 0.8968, 0.2704, 0.395], ["O", 0.6598, 0.8582, 0.7861], ["Hf", 0.7087, 0.8968, 0.4006], ["O", 0.6332, 0.8293, 0.2533], ["Hf", 0.4405, 0.3562, 0.6073], ["O", 0.782, 0.2838, 0.746], ["Hf", 0.4362, 0.6521, 0.6426], ["Hf", 0.4025, 0.2999, 0.4674], ["O", 0.0728, 0.4469, 0.7701], ["O", 0.6063, 0.976, 0.4342], ["O", 0.0327, 0.4439, 0.5442], ["O", 0.4175, 0.1818, 0.6449], ["O", 0.8091, 0.0139, 0.8637], ["O", 0.2159, 0.8244, 0.4919], ["O", 0.6239, 0.306, 0.8375], ["Hf", 0.5771, 0.5168, 0.7231], ["Hf", 0.5833, 0.1764, 0.7767], ["O", 0.2743, 0.5453, 0.5862], ["O", 0.634, 0.7006, 0.6751], ["Hf", 0.8412, 0.2393, 0.5415], ["Hf", 0.8345, 0.5759, 0.6303], ["O", 0.9886, 0.1999, 0.5091], ["P", 0.5993, 0.4235, 0.2567], ["N", 0.5566, 0.8577, 0.615], ["P", 0.6621, 0.9384, 0.8359], ["O", 0.6177, 0.0469, 0.8242], ["O", 0.7561, 0.6069, 0.9008], ["Hf", 0.9333, 0.5089, 0.7493], ["Hf", 0.7855, 0.2189, 0.3331], ["P", 0.5779, 0.9046, 0.5527], ["O", 0.2286, 0.9859, 0.5654], ["N", 0.0795, 0.1892, 0.3295], ["O", 0.1451, 0.4347, 0.4451], ["O", 0.7634, 0.7802, 0.5607], ["O", 0.1408, 0.0601, 0.6738], ["O", 0.0762, 0.711, 0.7348], ["O", 0.7806, 0.5067, 0.5572], ["O", 0.5833, 0.0767, 0.6928], ["O", 0.3543, 0.7565, 0.7868], ["O", 0.2147, 0.2352, 0.7637], ["P", 0.2005, 0.9503, 0.5056], ["P", 0.0121, 0.1805, 0.2715], ["O", 0.4498, 0.3449, 0.2321], ["O", 0.7341, 0.3129, 0.4962], ["O", 0.2882, 0.9105, 0.6571], ["O", 0.9349, 0.7801, 0.234], ["O", 0.4861, 0.9761, 0.5427], ["O", 0.3737, 0.3842, 0.6824], ["Hf", 0.097, 0.5131, 0.6207], ["O", 0.3456, 0.167, 0.3221], ["O", 0.8564, 0.0595, 0.6726], ["O", 0.0562, 0.9288, 0.493], ["N", 0.9047, 0.0203, 0.2518], ["O", 0.5568, 0.8192, 0.8728], ["Hf", 0.0673, 0.1778, 0.6366], ["O", 0.3614, 0.0289, 0.7578], ["O", 0.9919, 0.3018, 0.8858], ["O", 0.773, 0.5515, 0.751], ["Hf", 0.3407, 0.5631, 0.4158], ["O", 0.1176, 0.3642, 0.6776], ["O", 0.202, 0.2317, 0.4634], ["O", 0.7754, 0.8207, 0.3239], ["O", 0.6651, 0.5961, 0.2378], ["Hf", 0.7723, 0.8689, 0.6321], ["O", 0.1488, 0.2472, 0.2372], ["O", 0.5778, 0.5578, 0.805], ["O", 0.8964, 0.7749, 0.6517], ["O", 0.9009, 0.4499, 0.6665], ["N", 0.7257, 0.0164, 0.3286], ["O", 0.33, 0.7371, 0.4167], ["O", 0.9236, 0.5181, 0.8292], ["N", 0.7414, 0.0137, 0.5424], ["O", 0.6564, 0.4953, 0.4743], ["Hf", 0.3032, 0.318, 0.2962], ["Hf", 0.7242, 0.5081, 0.8337], ["P", 0.6727, 0.4018, 0.5167], ["O", 0.3683, 0.5394, 0.2718], ["H", 0.9825, 0.7772, 0.2656], ["H", 0.7704, 0.656, 0.2336], ["H", 0.9389, 0.8717, 0.2358], ["H", 0.3377, 0.5521, 0.2373], ["H", 0.2621, 0.741, 0.8935], ["H", 0.7709, 0.6972, 0.9113], ["H", 0.0109, 0.2741, 0.9196], ["H", 0.8603, 0.117, 0.8652]]}, "definitions": "The barrier for holes is the channel's valence edge less the insulator's, and that for electrons is the insulator's conduction edge less the channel's. By our own rule, the glass's valence edge passes over one filled level for every 20 anions, which in oxides usually puts it 0.2 to 0.7 eV under the highest, and with nitrogen can put it further. Its conduction edge passes over up to as many empty levels that are spread over fewer than ten atoms.", "run_times": ["r²SCAN and HSE06 on the channel in our DFT code, 2 runs (3 to 12 atoms): 8 to 30 s each on 16 vCPUs (AMD EPYC, Intel Xeon).", "melt, quench and vibrations of the glass with PET-MAD, 6 runs (105 atoms): 2,264 to 3,047 s each on 4 vCPUs (AMD EPYC).", "r²SCAN relaxation of the glass in our DFT code, 6 runs (105 atoms): 192 to 1,246 s each on 16 vCPUs (AMD EPYC, Intel Xeon).", "levels of the glass in our DFT code, once with HSE06 and twice with dielectric-dependent PBE0, 6 runs (105 atoms): 442 to 782 s each on 16 vCPUs (AMD EPYC).", "melt and quench of the film with PET-MAD, 16 runs (126 atoms): 1,918 to 2,614 s each on 4 vCPUs (AMD EPYC).", "relaxation of the sheet on the film with PET-MAD and D3, 16 runs (162 atoms): 394 to 1,033 s each on 4 vCPUs (AMD EPYC, Intel Xeon).", "r²SCAN+rVV10 relaxation of the stack in our DFT code, 16 runs (162 atoms): 95 to 273 s each on 16 vCPUs (AMD EPYC)."]}